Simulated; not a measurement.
{"film": "amorphous In–Ga–Zn oxide (In:Ga:Zn = 1:1:2)", "defect": "one H in an oxygen vacancy", "method": "Plane-wave PAW DFT in VASP 6.6.1, with the potentials In_d, Ga_d_GW, Zn, O and H, at 450 eV, in a periodic amorphous cell of about 72 metal atoms, made self-consistent at the one k-point (¼, ¼, ¼). Each run begins with a rough one in PBEsol, which in a charged cell gives a BRMIX warning, as it starts from neutral atoms. Every run is a single point at a structure that r²SCAN relaxed in our DFT code, in a cell that a learned potential had quenched. A defect's structure is a minimum from a search about one site. It needn't be the lowest there, nor its charge the stable one. The cell has one defect for about 100 O, and a uniform background cancels any charge. Its O are matched to the perfect film's by the least movement, which also names any vacant site, and a distance from the defect is from the nearest of that site and its H. r²SCAN and LAK are meta-GGAs, and HSE06 is a screened hybrid. A hyperfine coupling, as ESR or ENDOR sees it, is between the cell's one unpaired electron and a nucleus, with the atoms at rest, scalar relativity and no spin–orbit coupling. It has an isotropic (Fermi contact) part and a dipolar one, and its principal values include both. The core's polarisation is included for O, and left out for the metals. The nuclear g-factors are 5.586 for ¹H, −0.758 for ¹⁷O, 1.231 for ¹¹⁵In, 1.344 for ⁶⁹Ga and 0.350 for ⁶⁷Zn, from PySCF's table. An atom's spin is that within its own sphere, so the atoms' spins add up to less than one, and H's small sphere holds only about 37% of a neutral H atom's. The spread is the share of the atoms over which the spin lies, by the participation ratio of their spins' sizes. The pattern's standard deviation is that in field of all the ESR lines together, resolved splittings included, from the couplings of all the cell's In, Ga and H, taken as those isotopes, over all directions, at a g of 2 and in a much greater field. It isn't one line's width, and where one nucleus gives most of it, ESR may see separate lines. In, Ga and Zn count as bonded to O within 2.65, 2.35 and 2.5 Å, and to H within 2.45, 2.2 and 2.25, and H to O within 1.3.", "film's_making": "The film is modelled by 8 cubic, periodic and stoichiometric cells of 162 atoms, with no surface and no hydrogen of their own. A learned potential cooled each from a melt, at 30 K/ps from 1,900 to 700 K, at no pressure. Most compositions were cooled more slowly, but those like this one then tend to crystallise. r²SCAN relaxed the cells to zero pressure, though a cube keeps a shear stress of about 1 GPa, and aged them: it put a vacancy (neutral, and +2) or a proton at each O, or a hydride beside each metal atom, relaxed, undid that and relaxed again, and kept any form that was over 0.04 eV lower with no O–O or metal–metal bond. A wider search can still find lower ones. A sputtered or ALD film isn't made so, and its structure may differ.", "known_errors": "Such a form is almost never the stable one, and many sites have none. Of about 2,100, 99% lay over the mean of the two neighbouring charges in HSE06, and a neutral H atom by 1.7 to 3.2 eV. In eight small radicals in r²SCAN, each element's largest principal values were on average within 3% of those of PySCF with all electrons. In another, whose spin lies in a p orbital of O, r²SCAN's isotropic part there was 50% too large, and HSE06's 4%. At a Zn with spin in its d shell, the core's term that is left out can exceed the isotropic coupling. In six defects' cells in r²SCAN, four k-points moved the largest isotropic coupling by at most 3%, though in three the gap closed, so a larger cell, which wasn't tried, might not hold the electron so. LAK's and HSE06's values are at r²SCAN's structure, and would differ at their own. No second code has repeated a film.", "lab_check": "Against the largest principal values at ten nuclei, of interstitial Zn in ZnSe, H in CaF₂, muonium in MgO and the radicals ZnH, GaO and InO, HSE06's median miss was 5%, with eight within 30%, which passes our bars of 15% and three quarters. r²SCAN's was 5%, and LAK's 6%. But the only Ga and In among them, in GaO and InO, were 46 and 68% too small in HSE06, 30 and 44% in r²SCAN, and 10 and 12% in LAK. We found no measured coupling of a vacancy, or in a film.", "series": "Hyperfine couplings: single H atoms in oxygen vacancies in amorphous In–Ga–Zn oxide (In:Ga:Zn = 1:1:2)", "cell": {"name": "cell 2, site 115", "atoms_with_no_defect": "In18 Ga18 Zn36 O90", "side_Å": 12.79, "film's_density_g/cm³": 5.67}, "charge": "0", "hydrogen_is": "H on metal", "metals_about_the_vacant_site_in_the_perfect_film": "InGaZn2", "atoms_within_4_Å_of_the_defect_or_described_below,_by_their_numbers_in_this_cell,_xyz_in_Å": "the vacant site: -2.04 0.18 -0.28; H 161: 0.00 0.00 0.00; Zn 44: -1.02 1.13 0.58; Ga 30: 1.04 -1.27 0.67; Zn 42: -2.99 1.54 -1.14; In 12: -2.78 -1.10 1.41; O 124: 0.60 -2.10 -0.94; O 139: -3.50 0.08 -2.33; O 123: 1.80 0.26 1.78; Zn 45: 1.67 1.98 0.92; O 111: -1.43 0.42 2.42; O 119: -0.39 0.11 -2.81; O 88: -1.84 -2.58 0.41; O 112: -0.12 2.86 0.46; Zn 49: 1.13 -1.06 -2.51; Ga 18: -1.98 -0.69 -3.10; O 93: 0.42 -2.04 2.31; O 90: -1.97 2.74 -2.32; O 121: -4.27 0.19 2.17; O 78: -4.79 2.10 -0.56; O 153: 2.84 -1.88 0.60; Zn 62: 0.23 0.24 3.49; O 154: 2.78 -0.16 -2.14; O 117: -1.88 -2.44 -2.66; Ga 31: -0.86 -3.31 -1.09; O 142: -2.87 2.98 1.85; Zn 65: 2.74 1.72 -2.23; O 114: 2.76 2.78 -0.55; O 120: -4.71 -2.30 1.27; Zn 54: -5.43 -0.74 -2.18; In 10: -0.60 1.95 -3.73", "about_this_form": ["In r²SCAN this form's highest filled level lies over the conduction edge or within 0.3 eV of it, so in a larger cell the band may take its electrons."], "electrons": "one more than O²⁻, OH⁻, H⁻ and H₂ need", "spin's_spread": {"r²SCAN": 0.072, "LAK": 0.069, "HSE06": 0.06}, "atom_with_the_most_spin_in_its_sphere": {"r²SCAN": "Zn 42", "LAK": "Zn 42", "HSE06": "Zn 42"}, "nuclei,_which_are_any_H_and_the_atoms_with_the_most_spin_or_contact_density": [{"nucleus": "¹H of atom 161", "neighbours_(and_how_many_O_each_metal_has)": "Zn at 1.63 Å (2 O), Ga at 1.77 Å (4 O); nearest O at 2.38 and 2.54 Å", "spin_in_s,_p_and_d": {"r²SCAN": "0.023 0.001 0.000", "LAK": "0.021 0.001 0.000", "HSE06": "0.020 0.001 0.000"}, "isotropic_coupling_MHz": {"r²SCAN": 92.5, "LAK": 81.3, "HSE06": 78.6}, "principal_values_MHz": {"r²SCAN": [89.7, 90.1, 97.8], "LAK": [78.3, 78.6, 87.0], "HSE06": [75.4, 75.7, 84.6]}}, {"nucleus": "⁶⁷Zn of atom 42", "neighbours": "O at 1.94, 1.96 and 1.98 Å; nearest metal Zn at 2.64 Å", "from_the_defect_Å": 1.86, "in_the_perfect_film": "O at 1.93, 1.93, 2.02 and 2.03 Å; nearest metal Ga at 2.71 Å", "moved_from_there_Å": 0.2, "spin_in_s,_p_and_d": {"r²SCAN": "0.055 0.054 0.008", "LAK": "0.057 0.058 0.006", "HSE06": "0.060 0.056 0.007"}, "isotropic_coupling_MHz": {"r²SCAN": 249, "LAK": 247, "HSE06": 261}, "principal_values_MHz": {"r²SCAN": [238, 240, 269], "LAK": [235, 236, 269], "HSE06": [250, 251, 283]}}, {"nucleus": "⁶⁷Zn of atom 44", "neighbours": "O at 1.96 and 2.01 Å; H at 1.63 Å; nearest metal Zn at 2.64 Å", "from_the_defect_Å": 1.63, "in_the_perfect_film": "O at 1.94, 1.97, 2.00 and 2.03 Å; nearest metal Zn at 2.69 Å", "moved_from_there_Å": 0.34, "spin_in_s,_p_and_d": {"r²SCAN": "0.036 0.062 0.008", "LAK": "0.040 0.066 0.005", "HSE06": "0.042 0.066 0.007"}, "isotropic_coupling_MHz": {"r²SCAN": 159, "LAK": 170, "HSE06": 182}, "principal_values_MHz": {"r²SCAN": [147, 148, 183], "LAK": [157, 157, 195], "HSE06": [169, 169, 206]}}, {"nucleus": "¹⁷O of atom 111", "neighbours_(and_how_many_O_each_metal_has)": "Zn at 1.98 Å (4 O), Zn at 2.01 Å (2 O), In at 2.19 Å (6 O), In at 2.26 Å (5 O)", "from_the_defect_Å": 2.77, "in_the_perfect_film": "Zn at 1.92 Å (3 O), Zn at 2.00 Å (4 O), In at 2.16 Å (6 O), In at 2.24 Å (6 O)", "moved_from_there_Å": 0.08, "spin_in_s,_p_and_d": {"r²SCAN": "0.003 0.034 0.000", "LAK": "0.003 0.036 0.000", "HSE06": "0.003 0.035 0.000"}, "isotropic_coupling_MHz": {"r²SCAN": -26.9, "LAK": -28.2, "HSE06": -28.6}, "principal_values_MHz": {"r²SCAN": [-19.8, -20.0, -40.9], "LAK": [-21.3, -21.6, -41.8], "HSE06": [-21.1, -21.4, -43.4]}}, {"nucleus": "¹⁷O of atom 139", "neighbours_(and_how_many_O_each_metal_has)": "Ga at 1.87 Å (4 O), Zn at 1.94 Å (3 O), Zn at 2.11 Å (4 O), In at 2.26 Å (5 O)", "from_the_defect_Å": 2.51, "in_the_perfect_film": "Ga at 1.88 Å (4 O), Zn at 2.02 Å (4 O), Zn at 2.09 Å (4 O), In at 2.12 Å (5 O)", "moved_from_there_Å": 0.16, "spin_in_s,_p_and_d": {"r²SCAN": "0.003 0.025 0.000", "LAK": "0.003 0.029 0.000", "HSE06": "0.003 0.023 0.000"}, "isotropic_coupling_MHz": {"r²SCAN": -27.4, "LAK": -28.2, "HSE06": -27.8}, "principal_values_MHz": {"r²SCAN": [-22.3, -22.3, -37.5], "LAK": [-22.7, -22.9, -38.9], "HSE06": [-22.8, -23.0, -37.4]}}, {"nucleus": "¹¹⁵In of atom 12", "neighbours": "O at 2.02, 2.11, 2.20, 2.26 and 2.28 Å; nearest metal Zn at 2.96 Å", "from_the_defect_Å": 2.24, "in_the_perfect_film": "O at 2.04, 2.13, 2.20, 2.24, 2.27 and 2.30 Å; nearest metal Zn at 3.04 Å", "moved_from_there_Å": 0.07, "spin_in_s,_p_and_d": {"r²SCAN": "0.007 0.010 0.007", "LAK": "0.004 0.009 0.008", "HSE06": "0.008 0.011 0.007"}, "isotropic_coupling_MHz": {"r²SCAN": 206, "LAK": 120, "HSE06": 210}, "principal_values_MHz": {"r²SCAN": [188, 193, 237], "LAK": [102, 106, 153], "HSE06": [190, 194, 245]}}, {"nucleus": "¹¹⁵In of atom 10", "neighbours": "O at 2.07, 2.11, 2.12, 2.14 and 2.53 Å; nearest metal Ga at 3.05 Å", "from_the_defect_Å": 4.14, "in_the_perfect_film": "O at 2.08, 2.13, 2.17, 2.17 and 2.21 Å; nearest metal Zn at 3.13 Å", "moved_from_there_Å": 0.18, "spin_in_s,_p_and_d": {"r²SCAN": "0.003 0.002 0.000", "LAK": "0.003 0.001 0.000", "HSE06": "0.003 0.001 0.000"}, "isotropic_coupling_MHz": {"r²SCAN": 105, "LAK": 73, "HSE06": 82}, "principal_values_MHz": {"r²SCAN": [103, 103, 108], "LAK": [71, 72, 77], "HSE06": [81, 81, 86]}}], "ESR_pattern's_standard_deviation_mT": {"whole": {"r²SCAN": 27.0, "LAK": 17.4, "HSE06": 25.3}, "without_the_nucleus_that_adds_most": {"r²SCAN": 16.7, "LAK": 12.0, "HSE06": 13.0}}, "run_times": ["r²SCAN single point with spin, and hyperfine couplings, in VASP (162 atoms): 2,264 s on 16 vCPUs (AMD EPYC).", "LAK single point with spin, and hyperfine couplings, in VASP (162 atoms): 2,645 s on 16 vCPUs (AMD EPYC).", "HSE06 single point with spin, and hyperfine couplings, in VASP (162 atoms): 4,473 s on 32 vCPUs (AMD EPYC)."]}